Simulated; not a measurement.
{"formula": "HfPd7Sb2", "space_group": "I4/mmm", "property": "electric field gradients and quadrupole couplings", "method": {"name": "r²SCAN", "program": "our DFT code", "known_error": "In our tests on 74 crystals, 83 quadrupole couplings of various elements lay typically 10% from the measured ones, and within 25% four times in five, though small ones can be far off."}, "notes": ["The gradients are for atoms at rest. Vzz is the tensor's principal value of largest size. A coupling is the size of eQVzz/h, for the isotope's tabulated quadrupole moment Q (Stone, IAEA, INDC(NDS)-0833, 2021). A site's number counts its element's sites in the structure's order.", "Spin–orbit coupling is left out, which can move the gradients at and beside Hf and Sb. In our tests it moved some heavy elements' by next to nothing, and Bi's in Bi₂Se₃ by over half."], "caution": "Some of these results are doubtful; see the notes after them.", "structure": {"cell": {"a": 4.008, "c": 22.281}, "sites": [["Hf", "2a", 0, 0, 0], ["Pd", "2b", 0, 0, 0.5], ["Pd", "4d", 0, 0.5, 0.25], ["Pd", "8g", 0, 0.5, 0.088], ["Sb", "4e", 0, 0, 0.3313]], "relaxed_in": "r²SCAN", "starting_structure": "a calculated one from the Alexandria database"}, "values": {"sites": {"Hf": {"Vzz_1e21_V_per_m2": -2.82, "asymmetry": 0.0, "isotope": "177Hf", "quadrupole_coupling_size_MHz": 230, "highest_NQR_line_MHz": 49.3}, "Pd1": {"Vzz_1e21_V_per_m2": -8.24, "asymmetry": 0.0, "isotope": "105Pd", "quadrupole_coupling_size_MHz": 131, "highest_NQR_line_MHz": 39.4}, "Pd2": {"Vzz_1e21_V_per_m2": 4.61, "asymmetry": 0.0, "isotope": "105Pd", "quadrupole_coupling_size_MHz": 73.6, "highest_NQR_line_MHz": 22.1}, "Pd3": {"Vzz_1e21_V_per_m2": -3.64, "asymmetry": 0.97, "isotope": "105Pd", "quadrupole_coupling_size_MHz": 58.1, "highest_NQR_line_MHz": 15.4}, "Sb": {"Vzz_1e21_V_per_m2": -6.05, "asymmetry": 0.0, "Vzz_axis": "along c", "isotope": "121Sb", "quadrupole_coupling_size_MHz": 79.5, "highest_NQR_line_MHz": 23.8}}}, "ground_state": {"method": "r²SCAN", "program": "our DFT code", "energy_above_hull_meV_per_atom": 30, "magnetic_order": "none"}, "notes_on_the_results": {"notes": ["By Löwdin's projections, Sb's p orbital along the axis of Vzz holds 1.17 electrons, and the two across it 1.11 each on average. These counts move charge from anions to cations, so they compare only between sites with like neighbours, and to about 0.03 electron. In our tests an imbalance of under 0.2 electron followed the gradient poorly.", "The gradient at Pd1, Pd2 and Pd3 is what is left of large parts that cancel. In our repeats of gradients over 0.3 × 10²¹ V/m² that passed our other checks, our DFT code's and VASP's sizes differed by over a quarter at 3 of 36 sites of Pd and 12 of 55 of Pt.", "At Hf, Pd1, Pd2 and Pd3, a coarser mesh of k-points may change the gradient by up to a quarter, or by 0.04 × 10²¹ V/m² where it is small.", "Where the asymmetry is near 1, Vzz's sign and axis say little."]}, "run_times": {"this_property": ["Our DFT code, r²SCAN single point with electric field gradients (10 atoms, 2,304 k-points): 22 s on 16 vCPUs (AMD EPYC).", "Our DFT code, r²SCAN single point with electric field gradients (10 atoms, 1,024 k-points): 37 s on 4 vCPUs (AMD EPYC).", "Our DFT code, r²SCAN single point (10 atoms, 576 k-points): 38 s on 4 vCPUs (AMD EPYC).", "Together these used 11 vCPU-minutes."]}}